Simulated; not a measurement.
{"formula": "Ti4Ru3Ir", "space_group": "Pmmm", "property": "electric field gradients and quadrupole couplings", "method": {"name": "r²SCAN", "program": "dft", "known_error": "These runs use's own PAW data, which differ from the ground state's."}, "notes": ["The gradients are for atoms at rest. Vzz is the tensor's principal value of largest size. A coupling is the size of eQVzz/h, for the isotope's tabulated quadrupole moment Q (Stone, IAEA, INDC(NDS)-0833, 2021). A site's number counts its element's sites in the structure's order.", "Spin–orbit coupling is left out, which can move the gradients at and beside Ir. In our tests it moved some heavy elements' by next to nothing, and Bi's in Bi₂Se₃ by over half."], "caution": "Some of these results are doubtful; see the notes after them.", "structure": {"cell": {"a": 3.092, "b": 4.331, "c": 8.654}, "sites": [["Ti", "1a", 0, 0, 0], ["Ti", "1c", 0, 0, 0.5], ["Ti", "2r", 0, 0.5, 0.246], ["Ru", "1f", 0.5, 0.5, 0], ["Ru", "2s", 0.5, 0, 0.2513], ["Ir", "1h", 0.5, 0.5, 0.5]], "relaxed_in": "r²SCAN", "starting_structure": "a calculated one from the Alexandria database"}, "values": {"sites": {"Ti1": {"Vzz_1e21_V_per_m2": 0.26, "asymmetry": 0.31, "isotope": "49Ti", "quadrupole_coupling_size_MHz": 1.55, "highest_NQR_line_MHz": 0.329}, "Ti2": {"Vzz_1e21_V_per_m2": -0.47, "asymmetry": 0.58, "isotope": "49Ti", "quadrupole_coupling_size_MHz": 2.78, "highest_NQR_line_MHz": 0.576}, "Ti3": {"Vzz_1e21_V_per_m2": null}, "Ru1": {"Vzz_1e21_V_per_m2": -0.88, "asymmetry": 0.27, "isotope": "101Ru", "quadrupole_coupling_size_MHz": 9.8, "highest_NQR_line_MHz": 2.9}, "Ru2": {"Vzz_1e21_V_per_m2": -1.01, "asymmetry": 0.05, "isotope": "101Ru", "quadrupole_coupling_size_MHz": 11.3, "highest_NQR_line_MHz": 3.38}, "Ir": {"Vzz_1e21_V_per_m2": 11.6, "asymmetry": 0.12, "Vzz_axis": "along a", "isotope": "191Ir", "quadrupole_coupling_size_MHz": 228, "highest_NQR_line_MHz": 114}}}, "ground_state": {"method": "r²SCAN", "program": "dft", "energy_above_hull_meV_per_atom": 10, "magnetic_order": "none"}, "notes_on_the_results": {"notes": ["In 10²¹ V/m², Vzz comes out as +0.12 (asymmetry 0.33) at Ti3. That isn't given as a value, since it changes much with the k-points.", "By Löwdin's projections in the DFT code, Ir's d orbitals hold 7.98 electrons, and dxy + dx²−y² − (dxz + dyz)/2 − dz² is −0.04, with z along the axis of Vzz. These counts move charge from anions to cations, so they compare only between sites with like neighbours, and to about 0.03 electron. A positive imbalance makes Vzz more positive, but uneven p orbitals, which aren't counted, often outweigh it.", "The gradient at Ir is less sure than the known error says.", "At Ti1, Ti2, Ru1 and Ru2, a coarser mesh of k-points may change the gradient by up to a quarter, or by 0.04 × 10²¹ V/m² where it is small."]}, "run_times": {"this_property": ["r²SCAN single point with electric field gradients (8 atoms, 3,328 k-points): 1.9 min on 4 vCPUs (Intel Xeon).", "r²SCAN single point with electric field gradients on a coarser k-mesh as a check (8 atoms, 1,584 k-points): 2.2 min on 4 vCPUs (Intel Xeon).", "r²SCAN single point (8 atoms, 704 k-points): 19 s on 4 vCPUs (AMD EPYC).", "Together these used 18 vCPU-minutes."]}}